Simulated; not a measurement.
{"formula": "Cs2PbO3", "space_group": "Cmcm", "property": "phonon spectrum", "method": {"name": "harmonic phonons by finite displacements in r²SCAN", "program": "The DFT code for the forces and phonopy 4.13 for the interpolation, with our own scripts for the force constants and sums", "known_error": "In our tests of r²SCAN on insulators without moments, the highest optical frequency at Γ, without any longitudinal shift, was typically 1.3% from the measured one (91 crystals) and the entropy at 298 K 1.2% (62), with nine in ten within about 6 and 4%, but one soft polar mode was 30% too low."}, "notes": ["The force constants are from frozen waves at 6 distinct wavevectors, on a superlattice that is at least 12 Å across.", "The LO–TO splitting is from Born charges and ε∞ found by perturbation theory with r²SCAN.", "The optical frequencies at Γ are without the shift of the longitudinal modes.", "The sums over the modes are given whether or not the crystal survives to each temperature, and leave out anharmonicity and thermal expansion.", "An instability between the calculated wavevectors could be missed, as could a weak one to a uniform strain.", "The Debye temperature is that of a Debye spectrum with the same mean frequency, and can lie far from the usual one, which rests on the sound waves.", "The dispersion's lines are in the reciprocal axes of the conventional cell, and run from Γ up to the wave that doubles the primitive cell. A point with * is interpolated, which is least sure for the lowest branches, and can make a real mode imaginary. At ζ = 0 the longitudinal modes have their shift for that direction.", "Wavevectors q are in the reciprocal axes of the conventional cell.", "The vibrations are calculated without spin–orbit coupling, which can shift them with such heavy atoms.", "The remaining notes are on the crystal's structure and ground state.", "The gap in r²SCAN is typically 20 to 30% too narrow, by our tests."], "caution": "Some of these results are doubtful; see the notes after them.", "structure": {"cell": {"a": 11.377, "b": 7.846, "c": 6.087}, "sites": [["Cs", "8g", 0.1627, 0.146, 0.25], ["Pb", "4c", 0, 0.5888, 0.25], ["O", "4c", 0, 0.8489, 0.25], ["O", "8e", 0.3757, 0, 0]], "relaxed_in": "r²SCAN", "starting_structure": "a calculated one from the Materials Project"}, "values": {"has_imaginary_modes": null, "highest_frequency_cm-1": 602, "optical_frequencies_at_gamma_cm-1": [15, 47, 48, 63, 68, 68, 71, 73, 75, 76, 77, 89, 93, 93, 100, 115, 120, 130, 160, 190, 193, 208, 252, 290, 345, 364, 404, 450, 459, 483, 497, 563, 583], "highest_longitudinal_frequency_at_gamma_cm-1": 602, "frequencies_at_zone_boundary_cm-1": {"q = (1, 0, 0)": [10, 19, 24, 37, 43, 48, 53, 63, 68, 73, 76, 77, 79, 82, 84, 88, 95, 102, 124, 128, 131, 176, 192, 192, 193, 263, 290, 346, 364, 446, 452, 458, 493, 494, 565, 586], "q = (0, 0, 1/2)": [17, 17, 44, 44, 44, 44, 62, 62, 73, 73, 74, 74, 85, 85, 93, 93, 129, 129, 129, 129, 153, 153, 171, 171, 243, 243, 371, 371, 405, 405, 472, 472, 488, 488, 572, 572], "q = (1/2, 1/2, 1/2)": [19, 19, 39, 39, 48, 48, 59, 59, 61, 61, 75, 75, 85, 85, 88, 88, 119, 119, 126, 126, 147, 147, 183, 183, 245, 245, 374, 374, 412, 412, 464, 464, 476, 476, 579, 579], "q = (1/2, 1/2, 0)": [32, 37, 39, 44, 44, 49, 58, 63, 63, 68, 69, 77, 80, 81, 86, 98, 99, 104, 111, 117, 122, 145, 190, 193, 232, 272, 290, 346, 364, 425, 451, 458, 486, 507, 582, 588], "q = (1, 0, 1/2)": [39, 39, 44, 44, 49, 49, 56, 56, 64, 64, 69, 69, 82, 82, 88, 88, 126, 126, 139, 139, 150, 150, 164, 164, 244, 244, 376, 376, 418, 418, 459, 459, 476, 476, 575, 575]}, "dispersion_cm-1": {"(ζ, 0, 0)": {"ζ = 0": [0, 0, 0, 15, 47, 48, 63, 68, 71, 72, 73, 75, 76, 77, 93, 93, 100, 109, 115, 120, 130, 184, 190, 193, 208, 252, 290, 345, 364, 450, 459, 468, 483, 497, 563, 583], "ζ = 1/2*": [8, 17, 20, 41, 45, 48, 61, 63, 65, 71, 75, 78, 79, 79, 80, 87, 98, 110, 122, 123, 131, 181, 191, 193, 200, 258, 290, 346, 364, 451, 454, 459, 491, 495, 564, 585], "ζ = 1": [10, 19, 24, 37, 43, 48, 53, 63, 68, 73, 76, 77, 79, 82, 84, 88, 95, 102, 124, 128, 131, 176, 192, 192, 193, 263, 290, 346, 364, 446, 452, 458, 493, 494, 565, 586]}, "(0, ζ, 0)": {"ζ = 0": [0, 0, 0, 15, 47, 48, 63, 68, 68, 71, 75, 76, 77, 79, 89, 93, 100, 108, 115, 120, 130, 160, 190, 193, 208, 290, 293, 345, 364, 404, 450, 459, 483, 514, 583, 602], "ζ = 1/2*": [25, 33, 34, 38, 45, 52, 58, 60, 62, 68, 70, 79, 80, 84, 87, 99, 102, 104, 111, 118, 120, 144, 190, 193, 225, 281, 290, 345, 364, 421, 452, 459, 485, 507, 578, 595], "ζ = 1": [10, 19, 24, 37, 43, 48, 53, 63, 68, 73, 76, 77, 79, 82, 84, 88, 95, 102, 124, 128, 131, 176, 192, 192, 193, 263, 290, 346, 364, 446, 452, 458, 493, 494, 565, 586]}, "(0, 0, ζ)": {"ζ = 0": [0, 0, 0, 47, 48, 58, 63, 68, 68, 71, 73, 75, 76, 86, 89, 93, 93, 100, 115, 120, 130, 160, 193, 208, 230, 252, 290, 345, 404, 450, 459, 473, 483, 497, 563, 583], "ζ = 1/4*": [6, 25, 37, 41, 43, 54, 64, 69, 69, 71, 73, 74, 80, 88, 89, 94, 109, 117, 124, 128, 132, 151, 182, 198, 234, 250, 328, 355, 399, 440, 463, 478, 480, 495, 566, 579], "ζ = 1/2": [17, 17, 44, 44, 44, 44, 62, 62, 73, 73, 74, 74, 85, 85, 93, 93, 129, 129, 129, 129, 153, 153, 171, 171, 243, 243, 371, 371, 405, 405, 472, 472, 488, 488, 572, 572]}}, "density_of_states": {"bin_width_cm-1": 40, "percent_of_modes": [8, 27, 15, 11, 5, 3, 3, 1, 3, 3, 4, 7, 4, 0, 6]}, "mean_frequency_cm-1": 198, "mean_frequency_by_element_cm-1": {"Cs": 65, "Pb": 125, "O": 312}, "debye_temperature_of_the_mean_frequency_K": 381, "widest_gap_cm-1": 49, "branch_groups": [{"branches": 34, "range_cm-1": [0, 514], "kinetic_energy_percent": {"O": 47, "Cs": 35, "Pb": 17}}, {"branches": 2, "range_cm-1": [563, 602], "kinetic_energy_percent": {"O": 95}}], "zero_point_energy_meV_per_atom": 36.9, "vibrational_free_energy_meV_per_atom": {"50 K": 35, "100 K": 29, "200 K": 5, "298 K": -30, "600 K": -176, "1000 K": -427}, "vibrational_entropy_J_per_K_mol_atoms": {"50 K": 7.8, "100 K": 16.8, "200 K": 29.2, "298 K": 37.6, "600 K": 54.0, "1000 K": 66.5}, "isochoric_heat_capacity_J_per_K_mol_atoms": {"50 K": 10.4, "100 K": 15.4, "200 K": 20.1, "298 K": 22.3, "600 K": 24.2, "1000 K": 24.7}, "isochoric_specific_heat_at_298_K_J_per_g_K": 0.256, "mean_on_site_force_constant_N_per_m": {"Cs": 39, "Pb": 332, "O": 119}, "rms_displacement_along_one_axis_at_298_K_Å": null, "rms_displacement_along_one_axis_at_0_K_Å": null, "rms_displacement_by_axis_at_298_K_Å": null}, "ground_state": {"method": "r²SCAN", "program": "dft", "energy_above_hull_meV_per_atom": 0, "magnetic_order": "none"}, "notes_on_the_results": {"notes": ["The zone's boundary is listed only where a wave doubles the cell. The softest mode there has 94% of its kinetic energy on Cs, and moves the atoms mostly along c. Cs moves furthest.", "A mode at Γ or on the zone's boundary is too soft, beside the calculation's noise, to be sure of its frequency or that it's real, so the displacements are unsettled and may be far off, and the sums at 50 to 200 K are less sure than the rest.", "The remaining notes are on the crystal's structure and ground state.", "The crystal's relaxation began in space group Cmc2_1 with 12 atoms in the primitive cell, and ended within 0.03 Å of the higher symmetry of space group Cmcm."]}, "run_times": {"this_property": ["r²SCAN single point (12 atoms, 128 k-points): 17 s on 4 vCPUs (AMD EPYC).", "r²SCAN single point, 48 runs: from 10 s (12 atoms, 128 k-points) to 32 s (24 atoms, 64 k-points) on 16 vCPUs, summing to 17 min.", "r²SCAN DFPT permittivity and Born charges with their ground state (12 atoms, 72 k-points, further k-points of its own for the field's response): 18 s on 16 vCPUs (AMD EPYC).", "phonopy, phonon spectrum and thermal properties from given force constants (12 atoms): 2 s on 4 vCPUs (AMD EPYC).", "phonopy, phonon density of states from given force constants (12 atoms): 2 s on 4 vCPUs (AMD EPYC).", "phonopy, phonon dispersion from given force constants (12 atoms): 1 s on 4 vCPUs (AMD EPYC).", "Together these used 4.6 vCPU-hours."]}}